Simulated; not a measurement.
{"formula": "Mg2SiSe4", "space_group": "Pnma", "property": "Bader charges", "method": {"name": "r²SCAN, with Bader's analysis of the density", "program": "our DFT code", "known_error": "In our tests on over 100 crystals, our DFT code's and VASP's mean charges of an element differed by 0.01 e in the median, and by about 0.3 e at most, in perchlorates, where our DFT code's match a calculation with all the electrons."}, "notes": ["A Bader charge is not an oxidation state: in a salt it's usually smaller, and in an alloy it also counts how the atoms share the space.", "Our own script averages the atoms' charges, and gives any maximum of the density on a bond between two like atoms of a non-metal or metalloid to those atoms.", "The remaining notes are on the crystal's structure and ground state.", "The gap in r²SCAN is typically 20 to 30% too narrow, by our tests."], "structure": {"cell": {"a": 13.405, "b": 7.831, "c": 6.254}, "sites": [["Mg", "4a", 0, 0, 0], ["Mg", "4c", 0.2318, 0.25, 0.4939], ["Si", "4c", 0.4111, 0.25, 0.9045], ["Se", "4c", 0.0677, 0.25, 0.7431], ["Se", "4c", 0.4076, 0.25, 0.2646], ["Se", "8d", 0.1673, 0.5212, 0.2491]], "relaxed_in": "r²SCAN", "starting_structure": "a calculated one from the Materials Project"}, "values": {"mean_charges_e": {"Mg": 1.68, "Si": 2.24, "Se": -1.4}, "mean_basin_volumes_Å3": {"Mg": 6.2, "Si": 8.5, "Se": 35.8}}, "ground_state": {"method": "r²SCAN", "program": "our DFT code", "energy_above_hull_meV_per_atom": 0, "magnetic_order": "none"}, "run_times": {"this_property": ["Our DFT code, r²SCAN single point with Bader charges (28 atoms, 72 k-points): 25 s on 16 vCPUs (AMD EPYC)."]}}